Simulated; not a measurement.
{"property": "adsorption energy", "adsorbate": "SiH3(NMe2)", "adsorbate_name": "(dimethylamino)silane", "adsorbate_formula": "C2H9NSi", "surface": "bare β-Ga₂O₃(010)", "series": ["Adsorption of the dimethylaminosilanes on bare β-Ga₂O₃(010), changing the number of amino groups", "Adsorption of the monoaminosilanes on bare β-Ga₂O₃(010), changing the amino group", "Adsorption of SiH3(NMe2) on bare oxides, changing the oxide", "Adsorption of SiH3(NMe2) on β-Ga₂O₃(010), changing how the surface is ended"], "definition": "The energy of the slab with one adsorbate, less those of the relaxed clean slab and the free adsorbate, so that a negative one means binding. It has no zero-point, thermal or spin–orbit term.", "method": "Plane-wave PAW DFT, with a dipole correction and Gaussian smearing of 0.01 eV, extrapolated to none. r²SCAN+rVV10 relaxed the slabs at a cutoff of 570 eV with the Γ point. rev-vdW-DF2, RPBE-D3, HSE06-D3 and ωB97M-V are self-consistent single points on those structures, at 510 eV (570 for ωB97M-V). D3 is the dftd3 library's, with zero damping for RPBE and Becke–Johnson damping for HSE06. The free adsorbate is in a box, at Γ, relaxed from a conformer that the learned potential OrbMol chose. The DFT code's cutoffs are the middle of a smooth edge, and its single points have its search for lower electronic states. The slab's runs have no spin, and that with the adsorbate was tested for a magnetic state.", "slab": "The slab was cut from the bulk crystal, with 6 planes, of which the lowest 2 are held. Its back is bare and relaxed. Its cell has 48 Ga and 72 O, and one adsorbate on one side, which is 0.73 per nm².", "search": "The learned potential PET-MAD with D3 and another learned potential proposed poses from 240 starts and 48 further moves. DFT took a few steps in 13 trials, and went on to relax 7. The search was for the whole molecule, and didn't look for its reactions, whose products may lie much lower. Starts were put in contact, so a barrier may lie between the gas and a structure here.", "known_errors": "Against 25 measured energies of small molecules on bare MgO, TiO₂ and ZnO, r²SCAN+rVV10 passed our check. It missed them by 0.12 eV on average (20% of their mean), always binding too strongly, and changes between like cases by 0.08 eV (23%). The other methods' errors in the energies were 9% in rev-vdW-DF2, 17% in RPBE-D3, 24% in HSE06-D3 and 19% in ωB97M-V. None of those adsorbates had Si, so this case counts as unchecked. In 76 adsorptions of molecules on silicon and, less often, its oxide and nitride, mostly weak ones, the mean differences from our values corrected to CCSD(T) were 8% (0.05 eV) for r²SCAN+rVV10, 10% for rev-vdW-DF2, 12% for ωB97M-V, 15% for RPBE-D3 and 17% for HSE06-D3. In 70 random cases, two searches that were at least as thorough as this one differed by over 0.05 eV in five (by up to 1.2 eV, or about 50%), and in a sixth only one of them found a minimum with the molecule whole. So a lower structure is missed in a few per cent or more. In 25 cases, 1.3 to 2 times the area moved the energy by 0.02 eV on average (1%), and 0.19 at most. In 27 cases on nine crystalline faces, a slab half as thick again moved it by 0.01 eV on average (1%) and 0.08 at most, but on rutile TiO₂(110) the thickness moved it by up to 0.3 eV (12%).", "notes": ["The energies here count from a higher, metastable form."], "adsorption_energy_eV": {"r²SCAN+rVV10": -2.58, "rev-vdW-DF2": -2.18, "RPBE-D3": -1.94, "HSE06-D3": -2.58, "ωB97M-V": -2.53}, "agreement": "The 5 functionals agree on the sign. They span 0.64 eV, or 25% of r²SCAN+rVV10's value.", "lower_product_from_another_start": {"about": "So in r²SCAN+rVV10 the whole adsorbate is at best metastable. The barrier to this wasn't calculated and may be high, and other products may lie lower.", "binding": "It is split into C2H8NSi (bonded to the surface's Ga and O) and H (bonded to the surface's Ga). Within the adsorbate 1 Si–H bond opened.", "energy_from_the_same_zero_eV": {"r²SCAN+rVV10": -3.8, "rev-vdW-DF2": -3.38, "RPBE-D3": -3.11, "HSE06-D3": -3.78, "ωB97M-V": -3.91}}, "log10_of_the_desorption_rate_per_s": {"about": "Only an estimate, which takes the binding energy for the barrier. Its prefactor of 1e16 per second is assumed, and could be off by two or three powers of ten. Each 0.1 eV of error in the energy is about another, and r²SCAN+rVV10 mostly binds too strongly, so the true rate is probably higher, and may lie outside the range. A reaction may come first.", "150 °C": {"r²SCAN+rVV10": -15, "range_over_the_functionals": [-15, -7]}, "300 °C": {"r²SCAN+rVV10": -7, "range_over_the_functionals": [-7, -1]}}, "in_r²SCAN+rVV10": {"geometry": {"about": "A bond here is a distance within 0.4 Å of the sum of two covalent radii, or 0.3 Å with H.", "binding": "Its Si is bonded to 1 O of the surface; its N is bonded to 1 Ga of the surface; 1 of its H is bonded to 1 Ga of the surface.", "bonds_to_the_surface": {"adsorbate Si (which had bonds to 3 H and 1 N) to surface O (which had bonds to 2 Ga)": {"ang": [1.71], "bond_index_ICOBI": [0.61]}, "adsorbate N (which had bonds to 2 C and 1 Si) to surface Ga (which had bonds to 4 O)": {"ang": [1.96], "bond_index_ICOBI": [0.59]}, "adsorbate H (which had bonds to 1 Si) to surface Ga (which had bonds to 4 O)": {"ang": [1.74], "bond_index_ICOBI": [0.4]}}, "height_of_its_lowest_Si_over_the_outermost_O_ang": 1.47, "its_most_changed_bonds_free_and_adsorbed_ang": {"Si–H": [[1.483, 1.722], [1.496, 1.482], [1.483, 1.486]], "Si–N": [[1.717, 1.939]], "C–N": [[1.45, 1.487], [1.45, 1.471]]}, "angles_free_and_adsorbed_deg": {"at its bonded N": [[112.9, 120.3, 120.3], [110.0, 112.1, 114.9]]}, "largest_move_in_the_slab_but_for_H_ang": {"O": 0.24}, "shortest_distance_to_its_periodic_images_ang": 7.55}, "parts_of_the_energy_eV": {"straining_the_slab": 1.34, "straining_the_adsorbate": 2.64, "joining_the_two_in_those_shapes": -6.56}, "rVV10's_term_within_the_whole_eV": -0.46, "bader_charges_e": {"net_on_the_adsorbate's_atoms": 0.4, "at_its_closest_bonds_before_and_after": {"adsorbate Si (which had bonds to 3 H and 1 N)": [2.9, 2.97], "surface O (which had bonds to 2 Ga)": [-1.23, -1.49], "adsorbate N (which had bonds to 2 C and 1 Si)": [-1.54, -1.39], "adsorbate H (which had bonds to 1 Si)": [-0.7, -0.6]}}, "dipole_of_the_free_adsorbate_debye": 1.03, "shift_of_the_vacuum_level_on_adsorption_eV": -0.45, "other_relaxed_structures": [{"binding": "Its Si is bonded to 1 O of the surface; its N is bonded to 1 Ga of the surface; 1 of its H is bonded to 1 Ga of the surface.", "closest_bonds": ["adsorbate Si (which had bonds to 3 H and 1 N) to surface O (which had bonds to 2 Ga), 1.72 Å", "adsorbate N (which had bonds to 2 C and 1 Si) to surface Ga (which had bonds to 4 O), 1.96 Å"], "energy_from_the_same_zero_eV": -2.44}, {"binding": "Its Si is bonded to 1 O of the surface; its N is bonded to 1 Ga of the surface.", "closest_bonds": ["adsorbate Si (which had bonds to 3 H and 1 N) to surface O (which had bonds to 2 Ga), 1.68 Å", "adsorbate N (which had bonds to 2 C and 1 Si) to surface Ga (which had bonds to 3 O), 1.93 Å"], "energy_from_the_same_zero_eV": -2.32}], "structure": {"about": "In Å, from the slab's nearest atom, with z along the outward normal.", "cell_ang": [[11.595, 0.0, 0.0], [-2.913, 11.854, 0.0], [0.0, 0.0, 29.0]], "adsorbate": ["Si 0.68 0.24 1.56", "H -0.40 0.90 2.33", "H 1.33 1.75 1.05", "H 1.87 0.13 2.44", "C 1.24 -2.44 2.47", "N 0.22 -1.63 1.78", "C -1.10 -1.81 2.43", "H 0.92 -3.48 2.51", "H 1.36 -2.07 3.50", "H 2.19 -2.37 1.96", "H -1.41 -2.85 2.36", "H -1.04 -1.51 3.48", "H -1.85 -1.18 1.93"], "nearest_atoms_of_the_slab": ["O 0.00 0.00 0.00", "Ga 2.58 1.74 -0.15", "Ga -0.03 -2.01 -0.13", "O -2.90 -0.02 0.13", "O 2.75 -0.08 0.08", "O 2.84 3.66 0.02", "O 2.98 -4.15 0.11", "O 1.42 1.97 -1.65", "O -0.18 -3.95 -0.01", "O -2.82 -4.07 0.14", "O -0.35 3.97 0.09", "Ga 1.27 4.46 -0.26", "Ga -0.11 1.02 -1.50", "Ga 1.40 -4.73 -0.27", "Ga -2.99 -1.08 -1.34", "O 1.23 -2.08 -1.54", "O -1.44 -2.14 -1.43", "Ga 2.78 -1.09 -1.40", "O 4.08 1.95 -1.49", "Ga -3.07 1.71 -0.28"]}}, "orbital_levels_from_the_vacuum_eV": {"about": "A thin slab's edges differ from a thick crystal's, and may be those of either face. An empty level within 1.2 eV of the vacuum is left out.", "r²SCAN+rVV10": {"clean_slab_over_the_whole_zone": {"highest_filled": -6.41, "lowest_empty": -4.49}, "free_adsorbate": {"highest_filled": -5.36}, "with_the_adsorbate_on_the_mesh": {"highest_filled": -5.96, "lowest_empty": -3.97, "shares_of_those_on_the_adsorbate": [0.0, 0.02]}}, "HSE06": {"clean_slab_over_the_whole_zone": {"highest_filled": -7.19, "lowest_empty": -4.08}, "free_adsorbate": {"highest_filled": -6.06}, "with_the_adsorbate_on_the_mesh": {"highest_filled": -6.74, "lowest_empty": -3.57, "shares_of_those_on_the_adsorbate": [0.0, 0.02]}}}, "runs_below": "They are those on the slab with its adsorbate, and any that ran out of memory. The references' had like inputs, and are left out with their warnings. The first steps were stopped after six on purpose, which the DFT code can call a failure.", "run_times": ["relaxations with a learned potential, and not DFT (133 atoms): 48 s on one shared H100.", "search for poses with the learned potential PET-MAD-S 1.6.0 and D3 (133 atoms): 1,792 s on 16 vCPUs (AMD EPYC).", "r²SCAN+rVV10 first steps from several poses in the DFT code, 4 runs (133 atoms): 267 to 641 s each on 8 vCPUs (AMD EPYC, Intel Xeon).", "r²SCAN+rVV10 relaxation, 5 runs (133 atoms): 69 to 347 s each on 8 vCPUs (AMD EPYC).", "r²SCAN+rVV10 single point, 4 runs (133 atoms): 107 to 190 s each on 8 vCPUs (AMD EPYC).", "rev-vdW-DF2 and RPBE single points, 2 runs (133 atoms): 48 to 49 s each on 8 vCPUs (AMD EPYC).", "HSE06 single point, 2 runs (133 atoms): 19 to 20 s each on one H200.", "ωB97M-V single point, 2 runs (133 atoms): 25 to 27 s each on one H200."]}